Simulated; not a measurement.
{"material": "amorphous SiO₂/largely crystalline HfO₂ with an oxide layer of Y, at 3.6×10¹⁴ cations/cm²", "family": "thinner and thicker dipole layers between amorphous silica and largely crystalline hafnia", "design": {"dopant": "Y", "codopant": null, "share": 50, "cations": 4}, "added_cations_1e14_per_cm2": {"Y": 3.63}, "method": "Learned potentials made this structure. NEP89 quenched the two films, and PET-MAD relaxed them, and then, with every mass set to 25 u, melted the middle of the stack at 5000 K, held it at 3200 K for 4.5 ps, cooled it to 1400 K in 9 ps and then to 100 K, and relaxed it. r²SCAN at 500 eV (PAW, Γ point, dipole correction) then relaxed it for up to 12 steps, towards 0.12 eV/Å. Atoms tagged 0 stayed where the potentials put them, and those tagged 2 moved as one body. The undoped stacks' and crystalline oxides' values were calculated beforehand in the DFT code, with the same PAW files. A threshold shift is the vacuum step of a blank, which is the same stack with a layer of HfO₂, less this stack's. The blank's layer has as many cations as this one. What HSE06 adds to the blank is taken from a blank with eight. No cell was tested for whether bonds still join the silica to the hafnia.", "check_against_measurements": "At this dose the method failed its check. With La, Al and Y, mean shifts from the blank were 0.165 V off, where predicting no shift gives 0.166, though the three came out in the measured order. From the stack with no layer, which wasn't the check's zero, they were 0.05 V off. The measured values were interpolated or scaled from other doses, and the other elements and quantities are unchecked at this one. Measured with Y alone, in other stacks: −0.14 V for 0.1 nm of its oxide, and −0.22 V for 0.7 nm (Zheng et al., IEEE Transactions on Electron Devices, 2022).", "limits": "There is no silicon channel, gate metal or fixed charge, and the layer was put at the interface by hand. The potentials have no explicit long-range electrostatics. PET-MAD's energies favour large dipoles more than r²SCAN's do, so it probably exaggerates differences between layers. The slab's free faces can set its gap. The melt's height is fixed by an assumed volume for each oxide, which the added thickness mostly repeats.", "note": "This is one small glass. Its step scatters from glass to glass by 0.6 to 1.2 V, depending on the layer, so only the mean of many is a prediction. A state's shares are as the DFT code divides it among the atoms, and another division would give other shares.", "zero_of_the_shifts": "The blank only adds HfO₂ to HfO₂, which should shift nothing, yet its vacuum step lies 0.21 ± 0.05 V from that of the stack with no layer, for an unknown cause. So the zero of these shifts is unsure by about that much, and those from the blank were mostly more negative than the measured ones. This layer's mean shift is negative from the blank and positive from the stack with no layer, so the calculation doesn't show which way it moves a threshold.", "threshold_shift_of_all_cells_V": {"mean": -0.165, "standard_error": 0.071, "cells": 128, "mean_from_the_stack_with_no_layer": 0.048}, "r2SCAN": {"vacuum_step_hafnia_less_silica_eV": -1.58, "slab_gap_eV": 4.051, "highest_filled_state_shares": {"Si": 0.02, "O": 0.95, "Hf": 0.02, "Y": 0.01}, "lowest_empty_state_shares": {"Si": 0.0, "O": 0.38, "Hf": 0.61, "Y": 0.01}, "threshold_shift_V": 0.428, "largest_force_left_eV_per_angstrom": 0.054, "dopants": {"Y": {"effective_coordination_number": 5.02, "oxygen_bond_angstrom": 2.238, "share_of_its_oxygens_on_Si": 0.58, "share_of_its_oxygens_on_Hf": 0.74}}, "Si_O_Si_bridges": 39, "oxygens_on_one_Si": 18, "O_O_bonds": 0}, "structure_from_the_learned_potentials": {"cell_angstrom": [10.5, 10.5, 28.0], "elements": "Si O O O O Si O Si O O O O O O O O Si O O O O Si Si O Si Si Si Si O O O O O O O O O Si O O O Si Si O O O Si O Si Si Si Si O O Si O O O O O O O Si Si O O Si Si O Si O O Hf O O O Hf O O Hf O Hf Hf Hf O O O Hf Hf Hf O O O O O O O O O O O Hf O Hf Hf O O O Hf Hf O Hf O Hf O O O O O Hf Hf O O O O O Hf O O O O Hf Hf O Hf O O O O O O O Hf Hf Y O Y O O O O Y Y O", "tags": "1111100110011010000000000111011101111111110010011001101101101011000000012121111111212112121212121221222211211111112122222122211122122111222212221111111111", "positions_angstrom": [[2.587, 9.616, 10.978], [4.793, 5.97, 11.314], [9.642, 1.841, 14.135], [2.201, 8.044, 10.813], [4.062, 10.185, 10.519], [8.188, 0.898, 6.825], [1.486, 5.811, 5.176], [3.619, 2.938, 13.152], [4.149, 7.052, 13.676], [5.612, 6.841, 7.172], [10.018, 4.666, 8.435], [7.051, 4.718, 11.724], [3.126, 9.288, 15.028], [2.063, 1.444, 7.796], [8.907, 9.468, 10.283], [3.98, 1.221, 5.847], [5.26, 0.381, 6.418], [0.76, 6.857, 7.491], [5.217, 0.581, 8.019], [10.128, 4.132, 5.929], [8.543, 2.496, 7.152], [6.962, 6.324, 7.971], [1.515, 7.2, 6.085], [6.756, 0.891, 6.013], [4.861, 9.972, 9.127], [1.489, 6.627, 11.158], [9.289, 0.568, 10.64], [9.886, 0.377, 13.542], [9.312, 0.175, 5.851], [4.192, 4.474, 13.509], [6.941, 7.396, 11.721], [2.385, 5.756, 12.179], [3.102, 7.544, 6.299], [1.131, 7.897, 13.925], [4.322, 2.364, 11.855], [2.499, 9.873, 12.57], [6.294, 9.466, 9.736], [7.646, 4.328, 13.179], [1.667, 10.437, 9.967], [10.168, 1.321, 9.439], [6.554, 5.75, 9.429], [1.992, 2.601, 17.108], [1.259, 4.335, 5.889], [4.125, 8.691, 8.434], [1.424, 5.775, 9.797], [7.865, 5.227, 7.106], [2.407, 1.551, 6.166], [4.494, 8.312, 17.463], [1.873, 9.326, 13.977], [0.943, 5.465, 8.312], [9.067, 4.085, 7.184], [7.778, 9.172, 9.14], [8.586, 9.92, 13.619], [0.387, 9.993, 7.715], [10.447, 6.824, 13.596], [7.931, 1.343, 10.943], [1.448, 0.438, 5.47], [0.702, 10.363, 14.377], [4.301, 2.231, 14.496], [7.754, 7.709, 8.404], [10.26, 0.482, 11.954], [8.077, 10.421, 8.17], [6.391, 6.024, 11.028], [3.915, 5.852, 12.653], [0.643, 8.482, 5.532], [5.111, 9.277, 6.094], [0.287, 9.986, 6.092], [4.492, 8.036, 6.977], [2.027, 2.975, 5.432], [0.948, 0.635, 8.716], [1.867, 4.512, 7.392], [0.061, 6.707, 11.956], [8.454, 9.667, 21.286], [9.699, 7.055, 16.61], [4.573, 9.66, 22.772], [2.371, 7.109, 16.529], [5.866, 7.938, 18.836], [7.452, 7.828, 17.611], [9.073, 0.815, 17.347], [0.299, 3.411, 14.005], [2.618, 4.098, 17.434], [4.211, 7.33, 15.641], [0.619, 0.905, 22.383], [2.345, 7.912, 18.384], [7.339, 0.918, 21.002], [8.596, 6.093, 19.231], [5.965, 9.97, 19.133], [5.87, 0.913, 22.396], [7.892, 6.697, 15.815], [3.211, 6.151, 21.291], [5.937, 5.862, 18.971], [1.764, 9.653, 22.81], [3.339, 6.313, 19.182], [4.573, 6.154, 22.773], [4.739, 5.598, 16.381], [1.765, 6.15, 22.81], [3.126, 9.75, 19.171], [7.018, 6.166, 22.824], [1.768, 2.652, 22.809], [0.982, 3.177, 15.921], [4.623, 4.41, 20.808], [0.621, 7.903, 22.387], [4.619, 0.908, 20.811], [0.62, 4.403, 22.386], [10.426, 0.514, 18.716], [3.111, 1.393, 16.903], [4.576, 2.662, 22.765], [5.802, 3.55, 17.738], [7.414, 0.769, 18.381], [9.515, 7.764, 18.508], [8.917, 7.266, 14.027], [4.277, 0.787, 18.611], [1.04, 2.06, 18.3], [7.432, 4.516, 18.589], [9.866, 0.917, 20.799], [3.723, 2.62, 19.232], [9.87, 7.912, 20.803], [4.623, 7.902, 20.814], [9.823, 9.666, 22.757], [5.87, 4.413, 22.398], [8.456, 6.166, 21.291], [5.863, 10.164, 13.433], [7.341, 7.914, 21.006], [7.019, 2.664, 22.818], [7.016, 9.664, 22.815], [8.659, 9.713, 19.216], [4.27, 4.559, 18.574], [6.362, 7.955, 15.083], [2.092, 0.903, 20.995], [9.824, 6.161, 22.764], [7.99, 2.583, 19.152], [8.454, 2.667, 21.287], [3.209, 9.654, 21.293], [0.758, 6.68, 18.607], [7.152, 8.596, 13.323], [9.231, 4.255, 13.068], [9.868, 4.415, 20.802], [2.097, 7.902, 21.002], [7.341, 4.42, 21.007], [2.093, 4.402, 20.996], [0.42, 5.515, 14.502], [9.827, 2.663, 22.759], [5.872, 7.91, 22.4], [3.209, 2.654, 21.288], [5.745, 3.905, 15.45], [2.003, 2.942, 13.147], [6.235, 1.463, 12.189], [7.065, 5.365, 14.331], [0.643, 9.228, 18.295], [7.904, 4.882, 16.722], [6.905, 2.949, 13.673], [4.679, 0.29, 15.246], [0.893, 5.534, 16.703], [5.807, 0.896, 17.099]]}, "structure_after_r2SCAN": {"cell_angstrom": [10.5, 10.5, 28.0], "elements": "Si O O O O Si O Si O O O O O O O O Si O O O O Si Si O Si Si Si Si O O O O O O O O O Si O O O Si Si O O O Si O Si Si Si Si O O Si O O O O O O O Si Si O O Si Si O Si O O Hf O O O Hf O O Hf O Hf Hf Hf O O O Hf Hf Hf O O O O O O O O O O O Hf O Hf Hf O O O Hf Hf O Hf O Hf O O O O O Hf Hf O O O O O Hf O O O O Hf Hf O Hf O O O O O O O Hf Hf Y O Y O O O O Y Y O", "tags": "1111100110011010000000000111011101111111110010011001101101101011000000012121111111212112121212121221222211211111112122222122211122122111222212221111111111", "positions_angstrom": [[2.612, 9.602, 10.959], [4.876, 5.874, 11.277], [9.764, 1.813, 14.156], [2.318, 8.012, 10.802], [4.068, 10.219, 10.509], [8.188, 0.898, 6.825], [1.486, 5.811, 5.176], [3.74, 2.907, 13.022], [4.238, 7.035, 13.568], [5.612, 6.841, 7.172], [10.018, 4.666, 8.435], [7.181, 4.667, 11.618], [3.228, 9.232, 14.975], [2.063, 1.444, 7.796], [8.918, 9.462, 10.287], [3.98, 1.221, 5.847], [5.26, 0.381, 6.418], [0.76, 6.857, 7.491], [5.217, 0.581, 8.019], [10.128, 4.132, 5.929], [8.543, 2.496, 7.152], [6.962, 6.324, 7.971], [1.515, 7.2, 6.085], [6.756, 0.891, 6.013], [4.861, 9.972, 9.127], [1.582, 6.604, 11.12], [9.33, 0.554, 10.65], [9.961, 0.343, 13.557], [9.312, 0.175, 5.851], [4.26, 4.436, 13.484], [7.021, 7.343, 11.65], [2.456, 5.699, 12.133], [3.102, 7.544, 6.299], [1.244, 7.838, 13.877], [4.422, 2.455, 11.672], [2.524, 9.874, 12.547], [6.299, 9.474, 9.74], [7.807, 4.241, 13.041], [1.66, 10.375, 9.941], [10.193, 1.327, 9.457], [6.572, 5.706, 9.393], [2.19, 2.548, 16.955], [1.259, 4.335, 5.889], [4.125, 8.691, 8.434], [1.495, 5.753, 9.769], [7.865, 5.227, 7.106], [2.407, 1.551, 6.166], [4.682, 8.253, 17.313], [1.952, 9.28, 13.958], [0.943, 5.465, 8.312], [9.067, 4.085, 7.184], [7.786, 9.171, 9.14], [8.664, 9.892, 13.645], [0.387, 9.993, 7.715], [10.556, 6.785, 13.523], [7.987, 1.35, 10.932], [1.448, 0.438, 5.47], [0.765, 10.288, 14.388], [4.499, 2.122, 14.278], [7.754, 7.709, 8.404], [10.307, 0.456, 11.959], [8.077, 10.421, 8.17], [6.466, 5.966, 10.985], [3.987, 5.798, 12.6], [0.643, 8.482, 5.532], [5.111, 9.277, 6.094], [0.287, 9.986, 6.092], [4.492, 8.036, 6.977], [2.027, 2.975, 5.432], [0.948, 0.635, 8.716], [1.867, 4.512, 7.392], [0.148, 6.708, 11.888], [8.659, 9.597, 21.118], [9.868, 6.965, 16.472], [4.778, 9.59, 22.604], [2.566, 6.985, 16.392], [6.038, 7.862, 18.695], [7.634, 7.766, 17.477], [9.262, 0.718, 17.163], [0.432, 3.355, 13.884], [2.827, 4.036, 17.285], [4.406, 7.233, 15.529], [0.824, 0.835, 22.215], [2.528, 7.842, 18.218], [7.544, 0.848, 20.835], [8.804, 6.016, 19.066], [6.173, 9.891, 18.978], [6.076, 0.843, 22.229], [8.048, 6.615, 15.699], [3.416, 6.081, 21.124], [6.153, 5.787, 18.814], [1.969, 9.583, 22.643], [3.554, 6.255, 19.02], [4.778, 6.084, 22.606], [4.975, 5.517, 16.258], [1.971, 6.08, 22.643], [3.317, 9.689, 19.006], [7.224, 6.096, 22.657], [1.973, 2.582, 22.642], [1.171, 3.138, 15.788], [4.828, 4.34, 20.641], [0.826, 7.834, 22.22], [4.824, 0.838, 20.643], [0.825, 4.333, 22.219], [10.616, 0.431, 18.535], [3.318, 1.353, 16.734], [4.781, 2.592, 22.598], [6.011, 3.454, 17.611], [7.609, 0.695, 18.195], [9.703, 7.698, 18.344], [9.03, 7.231, 13.937], [4.472, 0.721, 18.456], [1.241, 1.972, 18.134], [7.644, 4.433, 18.437], [10.071, 0.847, 20.631], [3.906, 2.548, 19.073], [10.076, 7.842, 20.636], [4.828, 7.833, 20.646], [10.028, 9.597, 22.589], [6.075, 4.343, 22.231], [8.662, 6.096, 21.124], [5.951, 10.085, 13.301], [7.546, 7.845, 20.838], [7.224, 2.594, 22.651], [7.221, 9.594, 22.648], [8.865, 9.649, 19.048], [4.483, 4.492, 18.417], [6.491, 7.875, 14.972], [2.298, 0.833, 20.827], [10.03, 6.091, 22.597], [8.225, 2.5, 18.986], [8.66, 2.597, 21.12], [3.414, 9.584, 21.126], [0.953, 6.616, 18.468], [7.262, 8.559, 13.233], [9.388, 4.156, 12.888], [10.073, 4.345, 20.635], [2.302, 7.832, 20.834], [7.546, 4.35, 20.84], [2.298, 4.332, 20.829], [0.505, 5.448, 14.395], [10.032, 2.593, 22.591], [6.077, 7.84, 22.233], [3.414, 2.585, 21.121], [5.95, 3.782, 15.323], [2.129, 2.843, 13.052], [6.24, 1.42, 12.072], [7.245, 5.268, 14.216], [0.835, 9.154, 18.106], [8.121, 4.782, 16.578], [7.058, 2.871, 13.537], [4.81, 0.204, 15.122], [1.06, 5.449, 16.58], [5.992, 0.82, 16.935]]}, "run_times": ["melt and quench of 2 cells with the learned potential PET-MAD, 64 runs (154 atoms): 2,004 to 4,438 s each on 4 vCPUs (AMD EPYC, Intel Xeon).", "r²SCAN relaxation, 128 runs (154 atoms): 98 to 738 s each on 16 vCPUs (AMD EPYC, Intel Xeon).", "HSE06 single point, 4 runs (154 atoms): 364 to 607 s each on 16 vCPUs (AMD EPYC)."]}